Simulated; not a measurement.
{"formula": "Sc4PtCu2Al", "space_group": "R-3m", "property": "pair of antisites", "of": {"defect": "Al and Pt on each other's sites", "charge": 0}, "method": {"name": "r²SCAN supercell, relaxed in a fixed cell", "program": "dft", "known_error": "It wasn't checked against measurement; in our tests larger cells changed it by up to 0.52 eV, and may change it by more where the two atoms aren't neighbours or leave their sites."}, "notes": ["Two nearby atoms of unlike elements, from among Al, Cu, Pt and Sc, were exchanged in a supercell of 48 atoms that repeats every 9.3 Å, and all atoms were relaxed in the fixed cell.", "An element's sites are numbered in the order in which the structure lists them.", "The values leave out spin–orbit coupling."], "values": {"energy_to_exchange_two_nearby_atoms_eV": 0.13}, "structure": {"cell": {"a": 4.64, "c": 22.923}, "sites": [["Sc", "6c", 0, 0, 0.1201], ["Sc", "6c", 0, 0, 0.3719], ["Pt", "3a", 0, 0, 0], ["Cu", "6c", 0, 0, 0.2391], ["Al", "3b", 0, 0, 0.5]], "relaxed_in": "r²SCAN", "starting_structure": "a calculated one from the Alexandria database"}, "ground_state": {"method": "r²SCAN", "program": "dft", "energy_above_hull_meV_per_atom": 25, "magnetic_order": "none"}, "notes_on_the_results": {"notes": ["The cheapest pair is Al–Pt (4.67 Å), whose exchange takes 0.13 eV.", "The mean distance to the atoms that were nearest to each site goes from 3.01 to 3.04 Å with Pt on Al's site (8 Sc and 6 Cu, which end at 2.76 to 3.48 Å) and from 2.80 to 2.89 Å with Al on Pt's site (8 Sc). Those atoms are each site's nearest before the swap, and needn't be so afterwards.", "One Cu lies 5.5 Å away, about as far as the supercell reaches, yet its bond to one Al, which is 4.6 Å from the defect, goes from 3.15 to 3.34 Å. So the distortion may be that of the defect and its copies together, and a lone one's may differ. A learned potential (PET-OMat) gave DFT its first guesses, and found no other low minimum by pushing the atoms around this pair, leaving aside any in which it goes back. Also relaxed: Al–Cu (3.15 Å), at the same energy; Cu–Pt (3.44 Å), 0.19 eV higher. Part of that comparison is only on the relaxation's coarser k-points. Further pairs were relaxed only with that potential, which puts Cu–Sc1 (2.74 Å), Cu–Sc2 (3.04 Å), Cu–Sc1 (2.73 Å) and 5 more higher, though it can misrank them."]}, "run_times": {"this_property": ["The learned potential PET-OMat, relaxations of a supercell with an antisite pair (48 atoms, 11 defect positions): 28 s on 16 vCPUs (Intel Xeon).", "r²SCAN relaxation in a fixed cell, 4 runs (48 atoms, 3×3×3 k-mesh): from 34 s (3 steps) to 52 s (5 steps) on 16 vCPUs (AMD EPYC), summing to 2.8 min.", "r²SCAN single point, 10 runs: from 53 s (8 atoms, 1,080 k-points) to 3.9 min (48 atoms, 3×3×3 k-mesh, spin-polarised) on 16 vCPUs, summing to 21 min.", "r²SCAN single point (8 atoms, 162 k-points): 22 s on 4 vCPUs (Intel Xeon).", "Together these used 6.5 vCPU-hours.", "Its runs, timed or not, include those on the perfect crystal."]}}